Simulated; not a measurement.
{"formula": "Ni3InN", "space_group": "Pm-3m", "property": "Seebeck coefficient against doping and temperature", "of": {"carriers": "electrons"}, "method": {"name": "Boltzmann equation at a constant relaxation time, on r²SCAN's bands with spin–orbit coupling", "program": "The DFT code and BoltzTraP2 26.3.1", "known_error": "In our tests on six undoped semimetals at 300 K, it had the wrong sign in four, and missed the measured coefficients by 9 to 177 μV/K. In later tests with the DFT code on ScAs and WSi₂, whose bands overlap by over 1 eV, it had the right signs, and missed their small coefficients by up to 7 μV/K. Our only test on a doped crystal whose bands overlap by over 0.1 eV in r²SCAN was Cu₃SbSe₄, which is really a semiconductor, and there it missed measured coefficients by up to 340 μV/K."}, "notes": ["BoltzTraP2 interpolated the bands from 580 k-points that symmetry leaves distinct, and misses further points near the edges by about 1 meV.", "Each mass is that of one parabolic band with as many electrons and the same conductivity or Seebeck coefficient. Those are of the electrons alone, and count the undoped crystal's own among them.", "While one sign of carrier conducts, the coefficient depends on how the relaxation time changes with energy, and not on its length. The second set of values has scattering in proportion to the density of states, which in doped crystals missed measurements by more, nearly always falling short, and sometimes had the wrong sign. Among undoped semimetals it had the measured sign in CoSi, NbP, NbAs, TaAs and ScAs, but on r²SCAN's bands not in Fe₂VAl.", "Doping only moves the Fermi level in the static crystal's bands, which is crude at 10²¹ per cm³. Phonon drag and polarons are left out, and whether the crystal can be so doped or so heated isn't calculated."], "caution": "Some of these results are doubtful; see the notes after them.", "structure": {"cell": {"a": 3.837}, "sites": [["Ni", "3c", 0, 0.5, 0.5], ["In", "1a", 0, 0, 0], ["N", "1b", 0.5, 0.5, 0.5]], "relaxed_in": "r²SCAN", "starting_structure": "a calculated one from the Materials Project"}, "values": {"net_doping_per_cm3": [1e+18, 1e+19, 1e+20, 1e+21], "seebeck_coefficient_microvolt_per_K": {"300 K": [8, 8, 8, 7], "600 K": [13, 13, 13, 10], "900 K": [12, 12, 11, 7]}, "seebeck_coefficient_with_scattering_by_density_of_states_microvolt_per_K": {"300 K": [-11, -11, -11, -10], "600 K": [-22, -22, -22, -21], "900 K": [-32, -32, -32, -31]}, "conductivity_over_relaxation_time_1e18_per_ohm_m_s": {"300 K": [180, 180, 180, 170], "600 K": [180, 180, 180, 180], "900 K": [180, 180, 180, 180]}, "undoped_seebeck_coefficient_microvolt_per_K": {"300 K": 8, "600 K": 13, "900 K": 12}, "undoped_seebeck_coefficient_with_scattering_by_density_of_states_microvolt_per_K": {"300 K": -11, "600 K": -22, "900 K": -32}, "undoped_conductivity_over_relaxation_time_1e18_per_ohm_m_s": {"300 K": 180, "600 K": 180, "900 K": 180}, "undoped_carriers_of_each_sign_per_cm3": {"300 K": 2e+21, "600 K": 2.1e+21, "900 K": 2.4e+21}, "fermi_level_above_the_conduction_band_bottom_eV": {"300 K": [0.2, 0.2, 0.21, 0.24], "600 K": [0.21, 0.21, 0.21, 0.25], "900 K": [0.22, 0.23, 0.23, 0.26]}, "conductivity_mass_in_electron_masses": {"300 K": [0.82, 0.82, 0.82, 0.84], "600 K": [0.83, 0.83, 0.83, 0.85], "900 K": [0.86, 0.86, 0.86, 0.87]}, "seebeck_mass_in_electron_masses": {"300 K": [1.8, 1.8, 1.8, 1.8], "600 K": [1.9, 1.9, 1.9, 1.9], "900 K": [1.9, 1.9, 1.9, 1.9]}, "overlap_of_these_bands_eV": 0.52}, "ground_state": {"method": "r²SCAN", "program": "dft", "energy_above_hull_meV_per_atom": 0, "magnetic_order": "none"}, "notes_on_the_results": {"notes": ["The undoped crystal's own electrons and holes change the coefficient by 10 μV/K or more up to 10²¹ per cm³ at 300 K, up to 10²¹ at 600 K and up to 10²¹ at 900 K, and the second set's often at heavier doping and lower temperature too. Those values, of which some even have their sign reversed, hang on the overlap, and on giving electrons and holes the same relaxation time. r²SCAN can close a real gap. HSE06 gives these bands no gap.", "The bands have an overlap of 0.52 eV, against an overlap of 0.58 eV without spin–orbit coupling. A narrow gap or an overlap can change much with the method, and these results with it.", "Within 0.3 eV of their bottom, the conduction bands have minima at a point near k = (0.45, 0.41, 0) (3 valleys). Here k is in the reciprocal axes of the conventional cell. Valleys with a barrier of under 15 meV between them count as one.", "If the real crystal has a gap, even HSE06 may leave it too narrow or closed, since the structure was relaxed without one, which can move the bonds that set it.", "The undoped values hang on the overlap, and the coefficient above all on the assumption that electrons and holes have the same relaxation time. At 300, 600 and 900 K the two sets disagree even in its sign, so the bands alone don't settle it.", "No doping that was calculated gives the coefficient the carriers' own sign, so they have no power factor."]}, "run_times": {"this_property": ["r²SCAN+SOC single point with band energies (5 atoms, 11×11×11 k-mesh, bands at 40 k-points): 15 s on 4 vCPUs (AMD EPYC).", "r²SCAN+SOC single point with band energies, 3 runs (5 atoms, 11×11×11 k-mesh): from 8 s (bands at 170 k-points) to 11 s (bands at 256 k-points) on 16 vCPUs (AMD EPYC), summing to 29 s.", "BoltzTraP2, band interpolation and Boltzmann transport (5 atoms, 8 bands, 580 irreducible k-points): 39 s on 4 vCPUs (AMD EPYC).", "BoltzTraP2, band interpolation and search for valleys (5 atoms, 8 bands, 580 irreducible k-points): 29 s on 4 vCPUs (AMD EPYC).", "Together these used 13 vCPU-minutes."]}}